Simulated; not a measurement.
{"formula": "NaH6TeO6F", "space_group": "R3", "property": "spin–orbit splittings at the band edges", "method": {"name": "r²SCAN with spin–orbit coupling", "program": "dft", "known_error": "In our tests on 11 semiconductors with no atom heavier than tellurium, r²SCAN's split-off energies were typically 5% under the measured ones (in Carrier and Wei, arXiv:cond-mat/0403409), while its gaps are usually too narrow, and its spin splittings have had only one test against measurement (Sakano et al., arXiv:1205.3005)."}, "notes": ["The bands, and so the gap, were made self-consistent with spin–orbit coupling, with no atom moved.", "Coordinates of k are in the reciprocal axes of the conventional cell.", "The remaining notes are on the crystal's structure and ground state.", "The gap in r²SCAN+rVV10 is typically 20 to 30% too narrow, by our tests."], "values": {"r²SCAN_gap_without_the_coupling_eV": 4.71, "r²SCAN_gap_with_the_coupling_eV": 4.71, "valence_top_at": "near k = (0.63, −0.42, 0.92)", "conduction_bottom_at": "Γ", "valence_spin_splitting_meV": 2, "conduction_spin_splitting_meV": 0, "conduction_spin_splitting_coefficient_α_eV_Å": "under 0.05"}, "structure": {"cell": {"a": 5.929, "c": 13.414}, "sites": [["Na", "3a", 0, 0, 0], ["H", "9b", 0.016, 0.5404, 0.8991], ["H", "9b", 0.1091, 0.4097, 0.463], ["Te", "3a", 0, 0, 0.3715], ["O", "9b", 0.0208, 0.7391, 0.2938], ["O", "9b", 0.0978, 0.3748, 0.1196], ["F", "3a", 0, 0, 0.8214]], "relaxed_in": "r²SCAN+rVV10", "starting_structure": "a calculated one from the Materials Project"}, "ground_state": {"method": "r²SCAN+rVV10", "program": "dft", "energy_above_hull_meV_per_atom": 0, "magnetic_order": "none"}, "notes_on_the_results": {"notes": ["Without the coupling, neither edge is a threefold level that lies clear of the other bands, so no split-off energy is given.", "Spins at the valence edge: the band's two branches lie 2.5 meV apart. The edge is a valley away from the k-points at which time reversal makes them meet, so it has no linear coefficient.", "Spins at the conduction edge: the band's two branches lie within 1 meV of each other. Near Γ they have no splitting that is linear in k, or one with a coefficient under 0.05 eV Å."]}, "run_times": {"this_property": ["r²SCAN single point, 2 runs (15 atoms): 8 s (4×4×4 k-mesh) and 17 s (7×7×7 k-mesh) on 4 vCPUs (AMD EPYC).", "r²SCAN single point with band energies, 2 runs (15 atoms, 4×4×4 k-mesh): 9 s (bands at 22 k-points) and 11 s (bands at 89 k-points) on 4 vCPUs (AMD EPYC).", "r²SCAN+SOC single point with band energies (15 atoms, 4×4×4 k-mesh, with a search for the band edges over many further k-points): 14 s on 16 vCPUs (AMD EPYC).", "Together these used 6.7 vCPU-minutes."]}}